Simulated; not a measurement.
{"series": "Al on Ga in GaN", "what_changes": "the dopant's concentration, and with it the shape of its ordered array", "about": "These values are gathered from the members' own records, and the series may have further members that aren't given here. A pair of members is compared in the methods that have both. The methods disagree on it if two put it in opposite orders, each by more than any stated margin, and it's otherwise too close to tell if one is within that margin. Signs are counted likewise. A percentage is null where the mean size is within the margin. Agreement between methods doesn't show that they're right.", "quantities": [{"quantity": "free electrons for each dopant, with holes negative", "methods_and_checks": ["Plane-wave PAW calculations in VASP 6.6.1 (our patched build) of ordered supercells with the undoped lattice, on r²SCAN's structures (with rVV10 in a layered host), with no spin–orbit coupling. Our own script unfolds their bands onto the host's."], "members": [{"member": "1.39% of the Ga sites (6.1×10²⁰ cm⁻³)", "r²SCAN": 0.0, "TASK": 0.0, "LAK": 0.0}, {"member": "2.78% of the Ga sites (1.2×10²¹ cm⁻³)", "HSE06": 0.0, "r²SCAN": 0.0, "TASK": 0.0, "LAK": 0.0}, {"member": "6.25% of the Ga sites (2.7×10²¹ cm⁻³)", "HSE06": 0.0, "r²SCAN": 0.0, "TASK": 0.0, "LAK": 0.0}], "agreement": {"margin": 0.15, "all methods": {"on_each_member's_sign": {"agree": 0, "disagree": 0, "too_close_to_tell": 3}, "on_each_pair's_order": {"agree": 0, "disagree": 0, "too_close_to_tell": 3}}, "TASK against r²SCAN": {"on_each_member's_sign": {"agree": 0, "disagree": 0, "too_close_to_tell": 3}, "on_each_pair's_order": {"agree": 0, "disagree": 0, "too_close_to_tell": 3}, "mean_difference": 0.0, "mean_absolute_difference_as_percent_of_the_mean_size": null, "mean_absolute_difference_in_changes_between_members_as_percent_of_their_mean_size": null}, "LAK against r²SCAN": {"on_each_member's_sign": {"agree": 0, "disagree": 0, "too_close_to_tell": 3}, "on_each_pair's_order": {"agree": 0, "disagree": 0, "too_close_to_tell": 3}, "mean_difference": 0.0, "mean_absolute_difference_as_percent_of_the_mean_size": null, "mean_absolute_difference_in_changes_between_members_as_percent_of_their_mean_size": null}, "HSE06 against r²SCAN": {"on_each_member's_sign": {"agree": 0, "disagree": 0, "too_close_to_tell": 2}, "on_each_pair's_order": {"agree": 0, "disagree": 0, "too_close_to_tell": 1}, "mean_difference": 0.0, "mean_absolute_difference_as_percent_of_the_mean_size": null, "mean_absolute_difference_in_changes_between_members_as_percent_of_their_mean_size": null}}}, {"quantity": "the gap between the cell's own filled and empty bands, at the undoped lattice, in eV", "methods_and_checks": ["Plane-wave PAW calculations in VASP 6.6.1 (our patched build) of ordered supercells with the undoped lattice, on r²SCAN's structures (with rVV10 in a layered host), with no spin–orbit coupling. Our own script unfolds their bands onto the host's. It's over the k-points that were run, and counts the dopant's own bands. It's negative where they overlap, and isn't given where the carriers are clearly free or a band is partly filled. "], "members": [{"member": "1.39% of the Ga sites (6.1×10²⁰ cm⁻³)", "r²SCAN": 2.349, "TASK": 3.006, "LAK": 2.721}, {"member": "2.78% of the Ga sites (1.2×10²¹ cm⁻³)", "HSE06": 3.24, "r²SCAN": 2.372, "TASK": 3.037, "LAK": 2.748}, {"member": "6.25% of the Ga sites (2.7×10²¹ cm⁻³)", "HSE06": 3.288, "r²SCAN": 2.424, "TASK": 3.097, "LAK": 2.801}], "agreement": {"margin": 0.01, "all methods": {"on_each_member's_sign": {"agree": 3, "disagree": 0}, "on_each_pair's_order": {"agree": 3, "disagree": 0}}, "TASK against r²SCAN": {"on_each_member's_sign": {"agree": 3, "disagree": 0}, "on_each_pair's_order": {"agree": 3, "disagree": 0}, "mean_difference": 0.665, "mean_absolute_difference_as_percent_of_the_mean_size": 27.9, "mean_absolute_difference_in_changes_between_members_as_percent_of_their_mean_size": 21.3}, "LAK against r²SCAN": {"on_each_member's_sign": {"agree": 3, "disagree": 0}, "on_each_pair's_order": {"agree": 3, "disagree": 0}, "mean_difference": 0.375, "mean_absolute_difference_as_percent_of_the_mean_size": 15.7, "mean_absolute_difference_in_changes_between_members_as_percent_of_their_mean_size": 6.7}, "HSE06 against r²SCAN": {"on_each_member's_sign": {"agree": 2, "disagree": 0}, "on_each_pair's_order": {"agree": 1, "disagree": 0}, "mean_difference": 0.866, "mean_absolute_difference_as_percent_of_the_mean_size": 36.1, "mean_absolute_difference_in_changes_between_members_as_percent_of_their_mean_size": 7.7}}}, {"quantity": "the change in the gap between the host's band edges, at the undoped lattice, in eV", "methods_and_checks": ["Plane-wave PAW calculations in VASP 6.6.1 (our patched build) of ordered supercells with the undoped lattice, on r²SCAN's structures (with rVV10 in a layered host), with no spin–orbit coupling. Our own script unfolds their bands onto the host's. None of these functionals has the carriers' dynamical screening, which narrows a real doped crystal's gap, and only the hybrid has part of their exchange. The gap's narrowing by carriers missed our check: for Si in β-Ga₂O₃ and Zn in GaAs, HSE06 gave only about 12% of that inferred from measurements, and the meta-GGAs about 5%. For 11 isovalent dopants in tetrahedral hosts and In₂O₃, HSE06's change of gap, with the lattice free, always had the measured sign, and a median error of 0.02 eV, or 18% (15 to 34% in the meta-GGAs). It missed our check on the differences between one host's dopants. The array's shape matters. For 147 dopants in two shapes of cell, scaled to one concentration, r²SCAN's change of gap differed by a median of 0.012 eV (28% of it), and for one in ten by over 0.04 eV, or more than its own size. The edges are the host's own, at Γ and at Γ, and each is the mean of any states that the dopant splits, at one k-point of the cell. Its own states, a split-off one or another valley may lie further into the gap."], "members": [{"member": "1.39% of the Ga sites (6.1×10²⁰ cm⁻³)", "r²SCAN": 0.024, "TASK": 0.025, "LAK": 0.024}, {"member": "2.78% of the Ga sites (1.2×10²¹ cm⁻³)", "HSE06": 0.042, "r²SCAN": 0.046, "TASK": 0.051, "LAK": 0.046}, {"member": "6.25% of the Ga sites (2.7×10²¹ cm⁻³)", "HSE06": 0.09, "r²SCAN": 0.098, "TASK": 0.111, "LAK": 0.098}], "agreement": {"margin": 0.01, "all methods": {"on_each_member's_sign": {"agree": 3, "disagree": 0}, "on_each_pair's_order": {"agree": 3, "disagree": 0}}, "TASK against r²SCAN": {"on_each_member's_sign": {"agree": 3, "disagree": 0}, "on_each_pair's_order": {"agree": 3, "disagree": 0}, "mean_difference": 0.00633, "mean_absolute_difference_as_percent_of_the_mean_size": 11.3, "mean_absolute_difference_in_changes_between_members_as_percent_of_their_mean_size": 16.2}, "LAK against r²SCAN": {"on_each_member's_sign": {"agree": 3, "disagree": 0}, "on_each_pair's_order": {"agree": 3, "disagree": 0}, "mean_difference": 0.0, "mean_absolute_difference_as_percent_of_the_mean_size": 0.0, "mean_absolute_difference_in_changes_between_members_as_percent_of_their_mean_size": 0.0}, "HSE06 against r²SCAN": {"on_each_member's_sign": {"agree": 2, "disagree": 0}, "on_each_pair's_order": {"agree": 1, "disagree": 0}, "mean_difference": -0.006, "mean_absolute_difference_as_percent_of_the_mean_size": 8.3, "mean_absolute_difference_in_changes_between_members_as_percent_of_their_mean_size": 7.7}}}, {"quantity": "the change in the gap once the lattice is free, in eV", "methods_and_checks": ["Plane-wave PAW calculations in VASP 6.6.1 (our patched build) of ordered supercells with the undoped lattice, on r²SCAN's structures (with rVV10 in a layered host), with no spin–orbit coupling. Our own script unfolds their bands onto the host's. None of these functionals has the carriers' dynamical screening, which narrows a real doped crystal's gap, and only the hybrid has part of their exchange. The gap's narrowing by carriers missed our check: for Si in β-Ga₂O₃ and Zn in GaAs, HSE06 gave only about 12% of that inferred from measurements, and the meta-GGAs about 5%. For 11 isovalent dopants in tetrahedral hosts and In₂O₃, HSE06's change of gap, with the lattice free, always had the measured sign, and a median error of 0.02 eV, or 18% (15 to 34% in the meta-GGAs). It missed our check on the differences between one host's dopants. The array's shape matters. For 147 dopants in two shapes of cell, scaled to one concentration, r²SCAN's change of gap differed by a median of 0.012 eV (28% of it), and for one in ten by over 0.04 eV, or more than its own size. The edges are the host's own, at Γ and at Γ, and each is the mean of any states that the dopant splits, at one k-point of the cell. Its own states, a split-off one or another valley may lie further into the gap. To that is added the undoped host's change of gap, in r²SCAN, under the strain that would free the doped cell."], "members": [{"member": "1.39% of the Ga sites (6.1×10²⁰ cm⁻³)", "r²SCAN": 0.033, "TASK": 0.034, "LAK": 0.033}, {"member": "2.78% of the Ga sites (1.2×10²¹ cm⁻³)", "HSE06": 0.061, "r²SCAN": 0.064, "TASK": 0.07, "LAK": 0.064}, {"member": "6.25% of the Ga sites (2.7×10²¹ cm⁻³)", "HSE06": 0.131, "r²SCAN": 0.14, "TASK": 0.153, "LAK": 0.14}], "agreement": {"margin": 0.01, "all methods": {"on_each_member's_sign": {"agree": 3, "disagree": 0}, "on_each_pair's_order": {"agree": 3, "disagree": 0}}, "TASK against r²SCAN": {"on_each_member's_sign": {"agree": 3, "disagree": 0}, "on_each_pair's_order": {"agree": 3, "disagree": 0}, "mean_difference": 0.00667, "mean_absolute_difference_as_percent_of_the_mean_size": 8.4, "mean_absolute_difference_in_changes_between_members_as_percent_of_their_mean_size": 11.2}, "LAK against r²SCAN": {"on_each_member's_sign": {"agree": 3, "disagree": 0}, "on_each_pair's_order": {"agree": 3, "disagree": 0}, "mean_difference": 0.0, "mean_absolute_difference_as_percent_of_the_mean_size": 0.0, "mean_absolute_difference_in_changes_between_members_as_percent_of_their_mean_size": 0.0}, "HSE06 against r²SCAN": {"on_each_member's_sign": {"agree": 2, "disagree": 0}, "on_each_pair's_order": {"agree": 1, "disagree": 0}, "mean_difference": -0.006, "mean_absolute_difference_as_percent_of_the_mean_size": 5.9, "mean_absolute_difference_in_changes_between_members_as_percent_of_their_mean_size": 7.9}}}, {"quantity": "the lattice's mean linear strain over the dopants' density, in Å³", "methods_and_checks": ["r²SCAN in VASP 6.6.1 (our patched build): the stress of an ordered supercell, relaxed at the undoped lattice, over the host's stiffness. Against measured lattices, for 17 dopants in Si, Ge, diamond, GaAs, GaSb and two oxides, the median error in the strain over the dopants' density was 0.25 Å³, or 9%, with every sign right, which passed our check. In those oxides, Nb's in SrTiO₃ was 1% too large, and Sn's in In₂O₃ 37% too small. It has no layered host."], "members": [{"member": "1.39% of the Ga sites (6.1×10²⁰ cm⁻³)", "r²SCAN": -0.7}, {"member": "2.78% of the Ga sites (1.2×10²¹ cm⁻³)", "r²SCAN": -0.7}, {"member": "6.25% of the Ga sites (2.7×10²¹ cm⁻³)", "r²SCAN": -0.7}]}]}